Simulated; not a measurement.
{"reaction": "[Zn(H₂O)₆]²⁺ + C₂H₂O₂S²⁻ ⇌ [Zn(C₂H₂O₂S)(H₂O)₄] + 2 H₂O", "what": "Binding of C₂H₂O₂S²⁻, to give Zn(II) with 1 × thioglycolate, at a net charge of 0", "ligand": {"name": "thioglycolate", "as_a_neutral_molecule": "C₂H₄O₂S", "SMILES_without_its_movable_protons,_and_with_its_donors_numbered": "[S-:1]CC([O-:2])=[O:3]"}, "about": "An equilibrium in water at 25 °C and infinite dilution, of the sort that decides what wet etches, cleans and polishes dissolve and keep in solution. A complex here has one central atom, and is given in its lowest form found, with whatever number of bound waters that has. Ions and ligands are crossed to fill series, so many of these species would really precipitate, polymerise or react further, or form too slowly to be seen, and none of that is considered.", "series": ["Binding of C₂H₂O₂S²⁻, to give M(II) with 1 × thioglycolate, at a net charge of 0", "Binding of L, with a charge of −2, to give Zn(II) with 1 × L, at a net charge of 0", "Binding of C₂H₂O₂S²⁻, to give Zn(II) with n × thioglycolate, at a net charge of +2 − 2n"], "method": {"solvent": "There are two models of the water, both inside a continuum. The fuller one gives each solute 12 explicit outer waters, beyond any that are bound to its centre. The other has no outer waters. The continuum has no hydrogen bonds, and hydrates small or highly charged ions too weakly, so without outer waters a reaction that neutralises charge is often too favourable by many powers of ten.", "structures": "The learned potential OrbMol-v2, with a cheap continuum and corrections from DFT, searched the number of bound waters, the donors, the protons' places, the shape and the conformation. The lowest forms were then relaxed in B3LYP-D4 by PySCF, in C-PCM water with SMD's radii, with def2-SVP on H to F, def2-TZVP on heavier atoms (less the main groups' f functions), and diffuse functions on N, chalcogens and halogens. They were ranked by their free energy in ωB97M-V, the main method, less 8 kJ/mol for each bound water, which is our estimate of its gain from outer waters. The lowest was given outer waters, as were any close second and any likely form with one or two more bound waters, which may last only among outer ones. The lowest of those was then taken, by that method and the potential's vibrations, or by DFT's own where those were in doubt. It's used in every method. The model with no outer waters uses the form from which that cluster was begun, which needn't be its own lowest. Except under its clusters, a species is described below as it is with no outer waters.", "outer_waters": "The learned potential searched about 250 arrangements of the outer waters on that form, and B3LYP-D4 relaxed the whole of the likeliest cluster in which the solute keeps its protons and ligands. Its vibrations are from one-sided differences of DFT's forces, less the potential's estimate of their anharmonic error. A solute X has the chemical potential of X(H₂O)₁₂, less that of (H₂O)₁₂ at a twelfth of the liquid's concentration. One minimum so stands for the liquid's many arrangements. Bound waters may come off as it relaxes, which leaves more than 12 outer ones, and those further ones are subtracted at water's own chemical potential. The solute's conformation isn't searched again among the waters, so it may keep an inner hydrogen bond that they would really open. A free ligand, or an ion with only water's ligands, usually has the mean of two or three independent searches. Any CCSD(T) value with outer waters is ωB97M-V's, plus what CCSD(T) changes in the reaction without them, in which each proton is for this counted as H₃O⁺ less H₂O. There is none if a species has another form among the waters.", "free_energies": "All methods share the terms for nuclear motion: a rigid rotor with B3LYP-D4's unscaled harmonic vibrations, from differences of its forces, with Grimme's free-rotor entropy for modes under about 100 cm⁻¹. Small imaginary wavenumbers, which waters' nearly free turns often give, count as real. The terms include the spin's multiplicity and the symmetry number, which for a complex and its clusters is that of its donors on the nearest ideal polyhedron, halved if it's chiral and its ligand isn't. A linear complex has the whole molecule's, if that is larger. Other forms, conformers and orbital degeneracy aren't counted. Solutes are at 1 mol/L, and water is the pure liquid.", "energies": "Final energies are single points by PySCF, in the def2-TZVPD basis with density fitting, in SMD's continuum of water at 25 °C, with SMD18's radii for Br and I and at least 2 Å for each metal. Elements past Kr have def2's scalar-relativistic core potentials, and there is no other relativity, no spin–orbit coupling and no counterpoise correction. The second continuum is C-PCM, with 1.2 times the van der Waals radii (1.32 Å for H, and at least 2.4 Å for metals) and no surface tensions. The values in a vacuum are on the same structures. There most ions with two or more negative charges don't bind their last electrons, which only the basis holds in. CCSD(T) is a composite estimate of its basis limit in a vacuum, with ωB97M-V's solvation energy added: Hartree–Fock in quadruple zeta, MP2's correlation extrapolated from triple and quadruple zeta (both by PySCF), and Psi4's DLPNO-CCSD(T) less its local MP2 in triple zeta, with its normal cut-offs, but for a tight one on pairs and looser ones on triples. The bases are jun-cc-pV(n+d)Z for H, B to F and Al to Cl, cc-pwCVnZ for the d block, and aug-cc-pwCVnZ less its highest diffuse shell for the heavier p block, with core potentials from Cu on. The d block's outer cores and the heavier p block's d shells are correlated, and other cores are frozen. On 14 small reactions of ours, the local approximation was 0.014 eV (0.6% of their mean size) from canonical CCSD(T) on average, and at most 0.04 eV (3%), and bound every complex a little too weakly.", "water": "With outer waters, a water molecule's chemical potential is the step from (H₂O)₁₂ to (H₂O)₁₃, by the means of about 16 searches of each. Without them, it's that of one molecule in the continuum, at 55.34 mol/L.", "properties": "Charges, spins and Wiberg's bond orders are of ωB97M-V's orbitals in SMD, in intrinsic atomic orbitals that are built on the free atoms' Hartree–Fock orbitals. The frontier levels are that calculation's too, where the lowest empty one is often a diffuse state, and the dipole is about the centre of mass.", "tests": "Of 464 species that were searched again with twice the starts, 13 came out over 14 kJ/mol lower with outer waters, which is 2.5 powers of ten in a constant, and 13 as much higher. The largest fall was 25 kJ/mol. Of 925 searches of outer waters on ions that had several, 1 ended over 25 kJ/mol above their middle one, or the lower of two. Such a stray is left out, but wouldn't be noticed in a complex with a ligand, which nearly always has only one. In 189 reactions with no outer waters, ωB97M-V/def2-QZVPPD was 2.9 kJ/mol from the main method on average (4.2% of their free energies' mean size). In 189 reactions with no outer waters, ωB97M-V by Psi4 was 0.9 kJ/mol from the main method on average (1.3% of their free energies' mean size).", "runs": "The runs below include those on rival forms, whose warnings needn't apply to the forms that are used."}, "results": [{"model": "with 12 outer waters", "equation": "[Zn(H₂O)₆]²⁺ + C₂H₂O₂S²⁻ ⇌ [Zn(C₂H₂O₂S)(H₂O)₄] + 2 H₂O", "known_error": "Against 553 binding constants that were measured, or follow from measured constants, ωB97M-V's values with 12 outer waters were 2.5 powers of ten off on average (50% of their mean size), with a mean error of +1.8. The other methods' average misses were: PBE0-D3(BJ) 3.3, r²SCAN-D4 2.9, CCSD(T) 2.5 (on 131). Between like-charged cases that differ only in the ion or the ligand, the 2741 changes were off by 67% of their measured mean size, and 92% of the 1754 of a power of ten or more had the right sign. Within one oxidation state, the 2708 changes were off by 67% of their measured mean size, and 92% of the 1736 of a power of ten or more had the right sign. The check of ωB97M-V, whose marks were 2 powers of ten, 50% and 85%, was missed. For the 172 with a ligand that we class, like this one, as binding by two donors, the mean error was +2.3, with a standard deviation of 1.8. For the 77 with this case's charges, the mean error was +2.1, with a standard deviation of 2.1. For the 45 with this ion, the mean error was +2.7, with a standard deviation of 2.1. For the 3 with this ligand, the mean error was +0.9.", "scatter": "Independent searches of one solute's outer waters scatter by about 6 kJ/mol, which here is a standard deviation of about 1.3 in the value.", "log₁₀ K of binding": {"ωB97M-V": 9.8, "PBE0-D3(BJ)": 10.7, "r²SCAN-D4": 10.2, "CCSD(T)": 11.0}, "agreement": "The 4 methods agree in sign, and span 1.2, or 12% of ωB97M-V's value. They share the structures and the model of the water, whose errors aren't in that spread."}, {"model": "with no outer waters", "equation": "[Zn(H₂O)₆]²⁺ + C₂H₂O₂S²⁻ ⇌ [Zn(C₂H₂O₂S)(H₂O)₄] + 2 H₂O", "known_error": "Against 553 binding constants that were measured, or follow from measured constants, ωB97M-V's values with no outer waters were 9.3 powers of ten off on average (185% of their mean size), with a mean error of +9.3. The other methods' average misses were: PBE0-D3(BJ) 10.0, r²SCAN-D4 10.1, LC-ωPBE-D3(BJ) 10.4, CCSD(T) 9.1 (on 188). Between like-charged cases that differ only in the ion or the ligand, the 2741 changes were off by 121% of their measured mean size, and 93% of the 1754 of a power of ten or more had the right sign. Within one oxidation state, the 2708 changes were off by 120% of their measured mean size, and 93% of the 1736 of a power of ten or more had the right sign. The check of ωB97M-V, whose marks were 2 powers of ten, 50% and 85%, was missed. For the 172 with a ligand that we class, like this one, as binding by two donors, the mean error was +9.8, with a standard deviation of 4.6. For the 77 with this case's charges, the mean error was +10.2, with a standard deviation of 3.4. For the 45 with this ion, the mean error was +8.0, with a standard deviation of 5.3. For the 3 with this ligand, the mean error was +14.3.", "log₁₀ K of binding": {"ωB97M-V": 22.5, "PBE0-D3(BJ)": 23.8, "r²SCAN-D4": 23.2, "LC-ωPBE-D3(BJ)": 24.6, "CCSD(T)": 23.7}, "agreement": "The 5 methods agree in sign, and span 2.1, or 9% of ωB97M-V's value. They share the structures and the model of the water, whose errors aren't in that spread.", "in_another_continuum": {"ωB97M-V in C-PCM": 24.7}}], "free_energy's_parts_kJ_per_mol": {"ωB97M-V energy in a vacuum": -1608.1, "ωB97M-V SMD solvation": 1495.7, "B3LYP-D4 nuclear motion, with spin and symmetry": -16.1, "total with no outer waters": -128.5, "ωB97M-V change to the model with outer waters": 72.4, "total with 12 outer waters": -56.1}, "species": [{"species": "[Zn(H₂O)₆]²⁺", "spin": "singlet", "coordination_number": 6, "shape": "octahedral", "bonds_to_the_centre": [{"donor": "H₂O", "B3LYP-D4_lengths_Å": [2.12, 2.12, 2.121, 2.125, 2.128, 2.128], "ωB97M-V_bond_orders": [0.11, 0.11, 0.11, 0.11, 0.11, 0.11]}], "ωB97M-V_charges_e": {"Zn": 1.58, "H₂O, on average": 0.07}, "most_positive_proton": {"on": "O", "ωB97M-V_charge_e": 0.436, "B3LYP-D4_bond_length_Å": 0.971}, "ωB97M-V_levels_eV": {"highest filled": -12.048, "lowest empty": 0.319}, "ωB97M-V_dipole_D": 6.14, "ωB97M-V_SMD_solvation_energy_kJ_per_mol": -912.2, "CCSD_T1_diagnostic": 0.0096, "B3LYP-D4_zero_point_energy_kJ_per_mol": 382.4, "B3LYP-D4_symmetric_stretch_of_the_bonds_to_the_centre_cm⁻¹": 347, "symmetry_number": 24, "searched": {"relaxations by the learned potential": 264, "constitutions ranked by DFT": 9, "forms that DFT began to relax": 6}, "other_forms": [{"form": "[Zn(H₂O)₅]²⁺", "spin": "singlet", "shape": "trigonal bipyramidal", "donors": {"H₂O": 5}, "free_energy_above_it_with_no_outer_waters_kJ_per_mol": {"ωB97M-V": 15.4, "PBE0-D3(BJ)": 12.4, "r²SCAN-D4": 18.5, "LC-ωPBE-D3(BJ)": 10.0}}], "its_clusters_with_outer_waters": [{"hydrogen_bonds_given_to_the_outer_waters": 12, "hydrogen_bonds_taken_from_them": 5, "ωB97M-V_charge_on_them_e": 0.56, "B3LYP-D4_bonds_to_the_centre_Å": {"H₂O": [2.102, 2.126, 2.15, 2.161, 2.169, 2.171]}, "ωB97M-V_chemical_potential_less_that_with_no_outer_waters_kJ_per_mol": -14.2}, {"hydrogen_bonds_given_to_the_outer_waters": 12, "hydrogen_bonds_taken_from_them": 5, "ωB97M-V_charge_on_them_e": 0.54, "B3LYP-D4_bonds_to_the_centre_Å": {"H₂O": [2.125, 2.137, 2.139, 2.141, 2.162, 2.184]}, "ωB97M-V_chemical_potential_less_that_with_no_outer_waters_kJ_per_mol": -15.3}, {"hydrogen_bonds_given_to_the_outer_waters": 11, "hydrogen_bonds_taken_from_them": 4, "ωB97M-V_charge_on_them_e": 0.56, "B3LYP-D4_bonds_to_the_centre_Å": {"H₂O": [2.119, 2.123, 2.126, 2.138, 2.162, 2.198]}, "ωB97M-V_chemical_potential_less_that_with_no_outer_waters_kJ_per_mol": -17.9}]}, {"species": "C₂H₂O₂S²⁻", "spin": "singlet", "ωB97M-V_most_negative_donor's_charge_e": -0.82, "ωB97M-V_levels_eV": {"highest filled": -6.967, "lowest empty": 1.146}, "ωB97M-V_dipole_D": 4.04, "ωB97M-V_SMD_solvation_energy_kJ_per_mol": -879.8, "CCSD_T1_diagnostic": 0.0166, "B3LYP-D4_zero_point_energy_kJ_per_mol": 104.7, "symmetry_number": 1, "searched": {"relaxations by the learned potential": 132, "constitutions ranked by DFT": 1, "forms that DFT began to relax": 2}, "its_clusters_with_outer_waters": [{"hydrogen_bonds_given_to_the_outer_waters": 0, "hydrogen_bonds_taken_from_them": 9, "ωB97M-V_charge_on_them_e": -0.71, "ωB97M-V_chemical_potential_less_that_with_no_outer_waters_kJ_per_mol": -62.3}, {"hydrogen_bonds_given_to_the_outer_waters": 0, "hydrogen_bonds_taken_from_them": 9, "ωB97M-V_charge_on_them_e": -0.73, "ωB97M-V_chemical_potential_less_that_with_no_outer_waters_kJ_per_mol": -64.8}, {"hydrogen_bonds_given_to_the_outer_waters": 0, "hydrogen_bonds_taken_from_them": 8, "ωB97M-V_charge_on_them_e": -0.7, "ωB97M-V_chemical_potential_less_that_with_no_outer_waters_kJ_per_mol": -62.7}]}, {"species": "[Zn(C₂H₂O₂S)(H₂O)₄]", "spin": "singlet", "coordination_number": 6, "shape": "octahedral", "opposite_each_other": ["H₂O and H₂O", "H₂O and carboxyl O of C₂H₂O₂S", "H₂O and thiol S of C₂H₂O₂S"], "bonds_to_the_centre": [{"donor": "carboxyl O of C₂H₂O₂S", "B3LYP-D4_lengths_Å": [2.083], "ωB97M-V_bond_orders": [0.12]}, {"donor": "thiol S of C₂H₂O₂S", "B3LYP-D4_lengths_Å": [2.333], "ωB97M-V_bond_orders": [0.3]}, {"donor": "H₂O", "B3LYP-D4_lengths_Å": [2.179, 2.212, 2.252, 2.254], "ωB97M-V_bond_orders": [0.09, 0.09, 0.08, 0.07]}], "ωB97M-V_charges_e": {"Zn": 1.49, "C₂H₂O₂S": -1.69, "H₂O, on average": 0.05}, "most_positive_proton": {"on": "O", "ωB97M-V_charge_e": 0.43, "B3LYP-D4_bond_length_Å": 0.971}, "ωB97M-V_levels_eV": {"highest filled": -7.998, "lowest empty": 0.461}, "ωB97M-V_dipole_D": 19.88, "ωB97M-V_SMD_solvation_energy_kJ_per_mol": -234.7, "CCSD_T1_diagnostic": 0.013, "B3LYP-D4_zero_point_energy_kJ_per_mol": 361.9, "symmetry_number": 1, "searched": {"relaxations by the learned potential": 176, "constitutions ranked by DFT": 32, "forms that DFT began to relax": 9}, "other_forms": [{"form": "[Zn(C₂H₂O₂S)(H₂O)₃]", "spin": "singlet", "shape": "trigonal bipyramidal", "donors": {"thiol S of C₂H₂O₂S": 1, "carboxyl O of C₂H₂O₂S": 1, "H₂O": 3}, "free_energy_above_it_with_no_outer_waters_kJ_per_mol": {"ωB97M-V": -10.2, "PBE0-D3(BJ)": -13.4, "r²SCAN-D4": -9.4, "LC-ωPBE-D3(BJ)": -15.6}}, {"form": "[Zn(C₂H₂O₂S)(H₂O)₂]", "spin": "singlet", "shape": "tetrahedral", "donors": {"thiol S of C₂H₂O₂S": 1, "carboxyl O of C₂H₂O₂S": 1, "H₂O": 2}, "free_energy_above_it_with_no_outer_waters_kJ_per_mol": {"ωB97M-V": -8.3, "PBE0-D3(BJ)": -14.9, "r²SCAN-D4": -5.0, "LC-ωPBE-D3(BJ)": -19.2}}], "B3LYP-D4_harmonic_wavenumbers_cm⁻¹": "12 40 48 56 74 84 94 116 119 125 132 137 140 150 174 184 217 226 265 296 354 380 404 411 425 435 464 479 524 549 554 693 780 896 930 1170 1235 1379 1406 1578 1579 1580 1583 1587 3045 3100 3742 3744 3752 3754 3821 3822 3828 3829", "B3LYP-D4_atoms_Å": "Zn 0.000 0.000 0.000; S -0.399 -1.743 1.498; C -1.143 -0.668 2.783; C -1.438 0.792 2.414; O -1.009 1.268 1.310; O -2.083 1.469 3.248; H -2.090 -1.107 3.131; H -0.480 -0.628 3.664; O 1.082 -1.115 -1.574; O -1.840 -0.273 -1.274; O 0.273 1.678 -1.363; O 2.002 0.715 0.742; H 2.705 0.647 0.076; H 1.788 -1.683 -1.226; H -2.275 -1.051 -0.889; H -0.571 2.083 -1.619; H 2.273 0.109 1.451; H -1.641 -0.528 -2.190; H 1.525 -0.517 -2.198; H 0.786 2.398 -0.962", "forms_compared_with_outer_waters": {"about": "Each is from its own search, and as DFT left it. Their free energies are by ωB97M-V and the learned potential's vibrations, and are unsure by about 10 kJ/mol. ", "forms": [{"form": "[Zn(C₂H₂O₂S)(H₂O)₄]", "spin": "singlet", "shape": "octahedral", "donors": {"thiol S of C₂H₂O₂S": 1, "carboxyl O of C₂H₂O₂S": 1, "H₂O": 4}, "free_energy_kJ_per_mol": 0}, {"form": "[Zn(C₂H₂O₂S)(H₂O)₃]", "spin": "singlet", "shape": "trigonal bipyramidal", "donors": {"thiol S of C₂H₂O₂S": 1, "carboxyl O of C₂H₂O₂S": 1, "H₂O": 3}, "free_energy_kJ_per_mol": 0}]}, "its_clusters_with_outer_waters": [{"hydrogen_bonds_given_to_the_outer_waters": 8, "hydrogen_bonds_taken_from_them": 7, "ωB97M-V_charge_on_them_e": 0.03, "B3LYP-D4_bonds_to_the_centre_Å": {"carboxyl O of C₂H₂O₂S": [2.105], "thiol S of C₂H₂O₂S": [2.409], "H₂O": [2.155, 2.157, 2.219, 2.241]}, "ωB97M-V_chemical_potential_less_that_with_no_outer_waters_kJ_per_mol": -24.7}], "the_first_cluster's_B3LYP-D4_atoms_Å": "Zn 0.000 0.000 0.000; S -0.237 -1.122 2.119; C -0.717 0.372 3.064; C -0.804 1.683 2.282; O -0.831 1.650 1.009; O -0.875 2.752 2.936; H -1.715 0.219 3.507; H -0.021 0.526 3.902; O 0.908 -1.620 -1.098; O -1.896 -0.517 -0.884; O 0.212 1.393 -1.715; O 2.049 0.813 0.407; H 2.661 0.624 -0.348; H 1.795 -1.852 -0.737; H -2.207 -1.389 -0.545; H -0.622 1.741 -2.112; H 2.440 0.337 1.175; H -1.964 -0.524 -1.873; H 1.094 -1.325 -2.016; H 0.683 2.191 -1.374; O -2.261 3.549 -0.293; H -1.749 2.856 0.198; H -1.749 4.357 -0.127; O -0.043 4.799 1.274; H 0.360 5.485 1.826; H -0.372 4.110 1.908; O 4.052 3.132 -1.768; H 3.206 3.383 -1.330; H 4.002 3.523 -2.654; O -2.664 -2.628 0.662; H -1.989 -2.255 1.282; H -2.356 -3.527 0.472; O 1.604 -0.203 -3.374; H 1.054 0.500 -2.947; H 1.430 -0.161 -4.326; O 3.757 0.377 -1.711; H 3.119 0.178 -2.432; H 3.958 1.340 -1.799; O -2.087 2.509 -2.766; H -1.867 3.204 -3.403; H -2.227 2.972 -1.894; O 1.643 3.375 -0.403; H 1.844 2.584 0.146; H 1.082 3.951 0.169; O 2.958 -0.973 2.338; H 3.248 -1.486 1.553; H 1.993 -1.169 2.409; O 3.523 -2.004 -0.217; H 3.852 -1.232 -0.724; H 4.049 -2.762 -0.514; O -2.149 -0.169 -3.555; H -1.300 -0.318 -4.000; H -2.185 0.801 -3.401; O -4.118 0.880 0.117; H -4.760 0.163 0.218; H -3.315 0.438 -0.237"}], "run_times": ["a search by a learned potential (OrbMol-v2, with a cheap continuum), with single points by B3LYP-D4 in C-PCM water in PySCF, 3 runs (3 to 22 atoms): 18 to 226 s each on 8 vCPUs (AMD EPYC).", "relaxation of the likeliest forms by B3LYP-D4 in C-PCM water, in PySCF, 3 runs (14 to 23 atoms): 412 to 999 s each on 8 vCPUs (AMD EPYC).", "a search by a learned potential (OrbMol-v2, with a cheap continuum), with single points and forces by B3LYP-D4 in C-PCM water in PySCF, 2 runs (19 to 23 atoms): 164 to 613 s each on 8 vCPUs (AMD EPYC).", "relaxation of the likeliest forms by B3LYP-D4 in C-PCM water, in PySCF, 2 runs (3 to 7 atoms): 17 to 64 s each on 4 vCPUs (AMD EPYC).", "vibrations by B3LYP-D4 in C-PCM water, in PySCF, 2 runs (3 to 7 atoms): 5 to 63 s each on 4 vCPUs (AMD EPYC).", "def2-TZVPD single points in PySCF, in four functionals in SMD water, and in ωB97M-V also in C-PCM and a vacuum, 11 runs (3 to 23 atoms): 11 to 975 s each on 4 vCPUs (AMD EPYC).", "vibrations by B3LYP-D4 in C-PCM water, in PySCF, 6 runs (14 to 20 atoms): 155 to 420 s each on 16 vCPUs (AMD EPYC, Intel Xeon).", "a search of outer waters by a learned potential (OrbMol-v2, with a cheap continuum), 8 runs (43 to 56 atoms): 372 to 1,092 s each on 32 vCPUs (AMD EPYC, Intel Xeon).", "relaxation with outer waters by B3LYP-D4 in C-PCM water, in PySCF, 8 runs (43 to 56 atoms): 437 to 1,013 s each on 16 vCPUs (AMD EPYC, Intel Xeon).", "vibrations with outer waters by B3LYP-D4 in C-PCM water, in PySCF, 12 runs (43 to 56 atoms): 1,373 to 2,704 s each on 32 vCPUs (AMD EPYC, Intel Xeon).", "def2-TZVPD single points in PySCF, in three functionals in SMD water, 6 runs (43 to 55 atoms): 531 to 1,275 s each on 16 vCPUs (AMD EPYC, Intel Xeon).", "def2-TZVPD single points in PySCF, in three functionals in SMD water, 2 runs (53 to 56 atoms): 1,109 to 1,335 s each on 32 vCPUs (AMD EPYC)."]}